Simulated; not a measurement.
{"formula": "Sc3Rh2PdGa3", "space_group": "P-62m", "property": "orbital make-up of the electronic states", "method": {"name": "r²SCAN, with Löwdin's projections of the states", "program": "our DFT code", "known_error": "In our tests on 61 crystals, our DFT code and VASP agreed within 0.05 eV on a centre and 1 point on a share nine times in ten, but another choice of orbitals often changes a share by 10 to 60% of itself, and typically moves a centre by 0.1 eV, or by 0.3 for an early metal's d and 0.7 for a metal's p."}, "notes": ["Our DFT code projects the states on free atoms' orbitals, made orthogonal by Löwdin's method, and our own script averages over energy, so counts and shares are approximate.", "A shell's centre is the mean energy of the middle 80% of its filled states, over all its element's atoms, and its marks are the means around their 10% and 90% points. Its count includes its share of the bonds, so a formally empty shell has one too.", "Energies are from the Fermi level, and states are counted down to −12 eV, or −17 for Sc 3d, Ga 4s and Ga 4p. A shell may have gaps between its marks, so its centre is a mean and needn't be a level. Weight in a distant band can pull a mark far out, and the centre too.", "Densities of states are of both spins, and are converged to about 5%, except beside narrow peaks and in dips. Those at the Fermi level are averaged over about 0.1 eV, so beside a steep edge they take in its tail.", "The rest of the states lies in shells that aren't named, such as most elements' outer s, or in no orbital, as between the atoms. Most metals' empty p shells aren't projected on, so their neighbours' counts and shares take in part of that weight.", "The d shell of Sc is wide enough to take in part of the neighbours' states, so its weight in the filled states and at the Fermi level can be too high."], "values": {"filled_shells": {"Sc 3d": {"electrons_per_atom": 1.8, "centre_eV": -2.19, "lower_mark_eV": -5.2, "upper_mark_eV": -0.3}, "Rh 4d": {"electrons_per_atom": 8.4, "centre_eV": -2.6, "lower_mark_eV": -3.7, "upper_mark_eV": -1.3}, "Pd 4d": {"electrons_per_atom": 9.2, "centre_eV": -3.8, "lower_mark_eV": -5.2, "upper_mark_eV": -2.4}, "Ga 4s": {"electrons_per_atom": 1.2, "centre_eV": -6.66, "lower_mark_eV": -8.5, "upper_mark_eV": -1.9}, "Ga 4p": {"electrons_per_atom": 2.3, "centre_eV": -2.81, "lower_mark_eV": -5.7, "upper_mark_eV": -0.4}}, "states_at_the_fermi_level_per_eV_per_atom": 0.6, "mean_states_per_eV_per_atom_in_ranges_from_the_fermi_level": {"−1.5 to 0 eV": 0.55, "−0.3 to 0 eV": 0.64, "0 to 0.3 eV": 0.67, "0 to 1.5 eV": 0.42}, "shares_at_the_fermi_level_percent": {"Ga 4p": 37, "Sc 3d": 36, "Rh 4d": 14, "Pd 4d": 4, "Ga 4s": 2, "the rest": 7}, "states_at_the_fermi_level_per_eV_per_atom_of_its_element": {"Sc 3d": 0.65, "Rh 4d": 0.39, "Pd 4d": 0.2, "Ga 4s": 0.033, "Ga 4p": 0.66}}, "structure": {"cell": {"a": 7.143, "c": 3.435}, "sites": [["Sc", "3f", 0.4028, 0, 0], ["Rh", "2d", "1/3", "2/3", 0.5], ["Pd", "1a", 0, 0, 0], ["Ga", "3g", 0.7288, 0, 0.5]], "relaxed_in": "r²SCAN", "starting_structure": "a calculated one from the Open Quantum Materials Database"}, "ground_state": {"method": "r²SCAN", "program": "our DFT code", "energy_above_hull_meV_per_atom": 33, "magnetic_order": "none"}, "notes_on_the_results": {"notes": ["Within 1.5 eV of the Fermi level the density of states, per eV and atom and averaged over about 0.1 eV, is highest (0.73) at +0.20 eV. Within 1.5 eV of the Fermi level it is lowest (0.23) at +1.10 eV."]}, "run_times": {"this_property": ["Our DFT code, r²SCAN single point with density of states (9 atoms, 360 k-points, 2,299-point k-mesh for the density of states): 18 s on 16 vCPUs (AMD EPYC)."]}}